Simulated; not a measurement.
{"subject": "Diffusion of one Cl adatom on bare α-Al₂O₃(0001)", "series": ["Adatoms on bare α-Al₂O₃(0001), in which the adatom changes", "Cl adatoms on bare faces of compounds and semiconductors, in which the substrate changes"], "substrate": "The cell has Al₅₆O₈₄ and one adatom, in 12.58 × 12.58 Å at 120°, and is 22.3 Å high. The slab was cut from the bulk crystal, with 4 Al–O₃–Al layers, of which the lowest is held. Its back is bare. Its lattice constants are r²SCAN+rVV10's. The clean slab was relaxed in each semilocal method, also from one random shake, which found nothing lower by over 0.02 eV.", "method": {"r²SCAN+rVV10": "Plane-wave PAW in the DFT code, with a cutoff of 570 eV (the middle of a smooth one), 2 × 2 k-points centred on Γ, Gaussian smearing of 0.01 eV extrapolated to zero, and a dipole correction. Spin is collinear, with a free moment. Each site and saddle is converged to 0.03 eV/Å on DFT's own forces, and each saddle's DFT curvature along its path is negative or nearly zero, unless a doubt says otherwise. Forces had an SCF tolerance of 1e-6 eV an atom, which is looser than the default. Each energy had the default, and the program's search for lower electronic states.", "rev-vdW-DF2": "Converged in the same way in the same cell, with a cutoff of 510 eV. Its points began at r²SCAN+rVV10's, and it had no search of its own for other sites or paths.", "PBEsol": "Converged in the same way in the same cell, with a cutoff of 510 eV. Its points began at r²SCAN+rVV10's, and it had no search of its own for other sites or paths.", "HSE06+D3(BJ)": "Single points on r²SCAN+rVV10's structures, at 510 eV, with the search for lower electronic states. D3 has its published weights, under which its coefficients can jump along a path, so the barriers are HSE06's without it. Only each route's highest saddle was repeated.", "search": "The learned potential PET-MAD-S v1.6.0, corrected to this case's 31 r²SCAN+rVV10 points, proposed the structures. From 11 unlike places it found 1 site and traced 1 path between sites. Exchange with the surface's atoms isn't covered. Every energy here is DFT's, but which sites a saddle joins, and the stability of each point in other directions, rest on that corrected potential. Routes that stop at a minimum beneath the surface weren't sought.", "left_out": "The energies have no zero-point or thermal part, and no spin–orbit coupling. The cell is neutral, and the surface has no defects but those named."}, "known_errors": ["Against 87 measured barriers on flat faces, mostly of metals, r²SCAN+rVV10's median error is 26% (0.08 eV), more often too high than too low, which misses our mark of 20%. Between cases that share an adatom or a substrate and differ by over 0.1 eV, it has the right order in 169 of 186 pairs, with a mean error of 47% of the mean difference. The measurements have errors too, and those of different laboratories sometimes differ severalfold. Only 9 of them aren't on metals (Ge(001), Si(001), TiO2(110), graphene), and there the median error is 31% (0.09 eV), or 26% in PBEsol.", "Against 26 measured adsorption energies of metal atoms, nearly all on metals, r²SCAN+rVV10's median error is 26% (0.53 eV; always guessing the measured median gives 15%), and it binds too strongly in 21. That misses our mark of 10%.", "A harder search from other starts, begun on another potential, was made for 19 random cases of this sort (4 slower ones, on the less symmetric faces above all, had not ended, and may do worse). It changed 1 of 18 barriers by over 0.03 eV (+0.12 eV), and 3 more had a value in only one of the searches. Rearranged structures are only met by chance, and it met one over 0.1 eV below the usual search's lowest in 4 of those cases. In one its lowest site was 0.1 eV (3%) lower.", "Thicker or wider slabs of this sort weren't tried with an adatom."], "meanings": "An adsorption energy is from the clean slab and the free atom, and is negative where the atom binds. A barrier for hopping is the highest saddle on the lowest route that was found from the adatom's lowest site to a copy of it, less that site's energy. A structure counts as rearranged, and not as a site, if an atom of the slab has left its place, or if the adatom lies over 2 Å below where it would touch the slab from above (by covalent radii).", "doubts": ["Some of these results are doubtful; see the notes after them."], "energies_eV": {"barrier for hopping, in the easiest direction": {"r²SCAN+rVV10": 1.012, "rev-vdW-DF2": 1.118, "PBEsol": 1.115, "HSE06": 0.604}, "adsorption energy": {"r²SCAN+rVV10": -1.853, "rev-vdW-DF2": -2.053, "PBEsol": -1.954, "HSE06+D3(BJ)": -1.157}}, "agreement_between_methods": ["The barrier for hopping spans 0.514 eV among these 4 methods, or 53% of their mean size.", "The adsorption energy spans 0.896 eV among these 4 methods, or 51% of their mean size.", "They agree on the sign of each energy that more than one of them gives."], "rates_per_second": {"about": "At 25, 100, 250 and 400 °C, for crossing one copy of that saddle from the site that its barrier counts from, by transition-state theory with no tunnelling or recrossing. Every method takes r²SCAN+rVV10's prefactors, which treat the adatom alone, on a held slab, as a quantum harmonic oscillator. The prefactors haven't been checked against measurements, and an error of 0.1 eV in a barrier changes a rate 49-fold at 25 °C and 5.6-fold at 400 °C.", "hopping, in the easiest direction": {"prefactor": "3.5e12, 3.4e12, 3.3e12, 3.3e12 (from vibrations of 2.0, 2.0 and 9.7 THz at the site, and 2.5 and 5.1 THz across the saddle)", "r²SCAN+rVV10": "2.7e-5, 7.3e-2, 5.9e2, 8.7e4", "rev-vdW-DF2": "4.4e-7, 2.7e-3, 5.6e1, 1.4e4", "PBEsol": "4.9e-7, 3.0e-3, 6.0e1, 1.5e4", "HSE06": "2.1e2, 2.4e4, 5.0e6, 9.8e7", "fastest_over_slowest": "4.9e8, 8.8e6, 8.9e4, 7.1e3"}}, "routes_in_r²SCAN+rVV10": {"barrier for hopping, in the easiest direction": "Routes of this height span the whole plane. On the corrected potential one of them has 1 move, of 4.7 Å, and advances by (-3.6, -3.1) Å."}, "sites_and_saddles_in_r²SCAN+rVV10": {"lowest site": {"nearest_neighbours_A": "1 Al at 2.13", "height_over_the_clean_slab's_outermost_atom_A": 2.63, "most_displaced_atom_of_the_slab": "Al, by 0.50 Å", "adatom's_Bader_charge_e": -0.78, "adatom's_Hirshfeld_moment_muB": 0.08, "cell's_moment_muB": 1.0, "highest_filled_and_lowest_empty_level_at_the_sampled_k_points_from_the_vacuum_eV": {"HSE06+D3(BJ)": [-7.51, -7.18]}, "atoms_around_the_adatom_A": "Cl 0.00 0.00 0.00; Al 0.00 0.00 -2.13; O 1.51 -0.56 -2.84; O -1.24 -1.02 -2.84; O -0.27 1.59 -2.84; O 0.63 -3.01 -2.78; O 2.29 2.05 -2.78; O -2.92 0.96 -2.78"}, "saddle of the hop": {"energy_over_the_lowest_site_eV": 1.012, "nearest_neighbours_A": "1 O at 2.42, 1 Al at 2.95, 1 O at 3.05, 1 O at 3.13, 1 Al at 3.18, 1 Al at 3.47", "height_over_the_clean_slab's_outermost_atom_A": 2.11, "most_displaced_atom_of_the_slab": "Al, by 0.20 Å", "adatom's_Bader_charge_e": -0.31, "adatom's_Hirshfeld_moment_muB": 0.62, "cell's_moment_muB": 1.0, "highest_filled_and_lowest_empty_level_at_the_sampled_k_points_from_the_vacuum_eV": {"r²SCAN+rVV10": [-6.8, -5.55], "HSE06+D3(BJ)": [-7.5, -5.09]}, "adatom's_rough_share_of_the_motion_along_the_path": 0.86, "atoms_around_the_adatom_A": "Cl 0.00 0.00 0.00; O 0.60 0.51 -2.29; Al -1.67 -1.49 -1.92; O -1.98 0.13 -2.31; O -0.14 -2.12 -2.30; Al 1.90 1.59 -2.00; Al 0.99 -1.05 -3.16; O -1.03 2.53 -2.27; O 2.50 -1.43 -2.26; Al -0.85 1.07 -3.46"}}, "clean_surface": {"band_edges_on_a_Γ_centred_3x3_mesh_from_the_vacuum_eV": {"r²SCAN+rVV10": [-6.64, -1.28], "HSE06+D3(BJ)": [-7.36, -1.19]}, "the_same_at_the_k_points_of_the_adatom's_runs,_which_can_miss_the_edges": {"r²SCAN+rVV10": [-6.65, -1.28], "HSE06+D3(BJ)": [-7.36, -1.19]}}, "free_atom": {"moment_muB": {"r²SCAN+rVV10": 1.0, "rev-vdW-DF2": 1.0, "PBEsol": 1.0, "HSE06+D3(BJ)": 1.0}}, "notes_on_the_results": {"doubts": ["In r²SCAN+rVV10 the lowest site has partly filled or nearly touching levels, so the energy and moment there may depend on the cell and the k-mesh, and no polaron was sought."]}, "run_times": ["r²SCAN+rVV10 relaxation of a clean slab (140 atoms): 122 s on 16 vCPUs (AMD EPYC).", "search for sites and paths on the learned potential PET-MAD-S v1.6.0 (141 atoms): 228 s on 16 vCPUs (AMD EPYC).", "r²SCAN+rVV10 single points that steer the search in the DFT code, 7 runs (141 atoms): 39 to 371 s each on 16 vCPUs (AMD EPYC, AMD EPYC 9755, Intel Xeon).", "search for sites and paths on the learned potential PET-MAD-S v1.6.0, corrected to the DFT points so far, 2 runs (141 atoms): 498 to 750 s each on 16 vCPUs (AMD EPYC).", "r²SCAN+rVV10 points that settle a minimum, and its search for lower states, in the DFT code (141 atoms): 1,067 s on 16 vCPUs (Intel Xeon 6975P-C).", "r²SCAN+rVV10 points that settle a saddle, and its search for lower states, in the DFT code (141 atoms): 651 s on 16 vCPUs (AMD EPYC).", "r²SCAN+rVV10 single point of a clean slab, with the search for lower states, in the DFT code (140 atoms): 86 s on 16 vCPUs (AMD EPYC).", "r²SCAN+rVV10 states of a free atom in the DFT code (1 atoms): 914 s on 8 vCPUs (Intel Xeon).", "r²SCAN+rVV10 single point of a clean slab, for its band edges, in the DFT code (140 atoms): 7 s on one H200.", "r²SCAN+rVV10 single points for the adatom's vibrations in the DFT code, 2 runs (141 atoms): 414 to 755 s each on 16 vCPUs (AMD EPYC 9755, Intel Xeon).", "rev-vdW-DF2 relaxation of a clean slab, 2 runs (140 atoms): 38 to 156 s each on 16 vCPUs (AMD EPYC).", "rev-vdW-DF2 single point of a clean slab, with the search for lower states, in the DFT code (140 atoms): 111 s on 16 vCPUs (AMD EPYC).", "rev-vdW-DF2 states of a free atom in the DFT code (1 atoms): 149 s on 8 vCPUs (AMD EPYC).", "rev-vdW-DF2 points that settle a minimum, and its search for lower states, in the DFT code (141 atoms): 622 s on 16 vCPUs (Intel Xeon).", "rev-vdW-DF2 points that settle a saddle, and its search for lower states, in the DFT code (141 atoms): 223 s on 16 vCPUs (AMD EPYC).", "PBEsol relaxation of a clean slab, 2 runs (140 atoms): 20 to 128 s each on 16 vCPUs (AMD EPYC).", "PBEsol single point of a clean slab, with the search for lower states, in the DFT code (140 atoms): 84 s on 16 vCPUs (AMD EPYC).", "PBEsol states of a free atom in the DFT code (1 atoms): 95 s on 8 vCPUs (Intel Xeon).", "PBEsol points that settle a minimum, and its search for lower states, in the DFT code (141 atoms): 537 s on 16 vCPUs (Intel Xeon 6975P-C).", "PBEsol points that settle a saddle, and its search for lower states, in the DFT code (141 atoms): 286 s on 16 vCPUs (Intel Xeon).", "HSE06+D3(BJ) single point of a clean slab, with the search for lower states, in the DFT code (140 atoms): 36 s on one H200.", "HSE06+D3(BJ) states of a free atom in the DFT code (1 atoms): 145 s on 8 vCPUs (Intel Xeon).", "HSE06+D3(BJ) single point of a clean slab, for its band edges, in the DFT code (140 atoms): 9 s on one H200.", "HSE06+D3(BJ) single points, with the search for lower states, in the DFT code (141 atoms): 117 s on one H100."]}